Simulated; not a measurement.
{"formula": "Np(HPO3)2", "space_group": "P-3m1", "property": "Bader charges", "method": {"name": "r²SCAN+rVV10, with Bader's analysis of the density", "program": "our DFT code", "known_error": "In our tests on over 100 crystals, our DFT code's and VASP's mean charges of an element differed by 0.01 e in the median, and by about 0.3 e at most, in perchlorates, where our DFT code's match a calculation with all the electrons."}, "notes": ["A Bader charge is not an oxidation state: in a salt it's usually smaller, and in an alloy it also counts how the atoms share the space.", "Our own script averages the atoms' charges, and gives any maximum of the density on a bond between two like atoms of a non-metal or metalloid to those atoms.", "The values leave out spin–orbit coupling.", "The remaining notes are on the crystal's structure and ground state.", "A partly filled 5f shell has several states in r²SCAN, and a calculation can end in one that is up to 0.1 eV per atom above the lowest, with another gap and another ranking of the magnetic orders.", "The ground state's moments on neptunium are the spins alone, without the orbital moments that spin–orbit coupling brings. The real moments on neptunium, and their order, may be quite different, or they may vanish.", "r²SCAN puts the filled 5f levels of neptunium too high and the empty ones too low, so the real gap may be much wider than r²SCAN's, as it was by 1.5 to 2 eV in our tests of three dioxides.", "r²SCAN+rVV10 can choose the wrong magnetic order, or give one to a crystal that really has none."], "caution": "The crystal's structure or ground state is in some doubt; see the notes after the results.", "structure": {"cell": {"a": 5.715, "c": 5.236}, "sites": [["Np", "1a", 0, 0, 0], ["H", "2d", "1/3", "2/3", 0.5902], ["P", "2d", "1/3", "2/3", 0.3232], ["O", "6i", 0.1859, 0.8141, 0.2386]], "relaxed_in": "r²SCAN+rVV10", "starting_structure": "a calculated one, made by putting other elements into a structure from the Materials Project or the Crystallography Open Database and relaxing it with the learned potential PET-OMat"}, "values": {"mean_charges_e": {"Np": 2.76, "H": -0.57, "P": 3.68, "O": -1.5}, "mean_basin_volumes_Å3": {"Np": 16.8, "H": 9.9, "P": 3.6, "O": 17.4}}, "ground_state": {"method": "r²SCAN+rVV10", "program": "our DFT code", "energy_above_hull_meV_per_atom": null, "magnetic_order": "ferromagnetic", "kind_of_order_is_decided_in_this_method": false}, "notes_on_the_results": {"notes": ["The remaining notes are on the crystal's structure and ground state.", "The magnetic order is undecided, since the lowest states are too close to rank with confidence.", "The crystal's relaxation moved far from the starting structure.", "The gap can differ in other magnetic orders that lie close in energy.", "The f electrons can settle in several states here, and a plain start needn't reach the lowest. So after a first relaxation and search of the magnetic orders, our DFT code searched for it, on coarse settings and with no symmetry imposed. The r²SCAN+rVV10 structure and order were then found again, starting from that search's orbitals, which have less symmetry than the structure that is given, as the final ones may. A lower state may still exist, as in a larger cell. The crystal isn't compared with competing phases, since their orbitals weren't searched in that way. The ground state wasn't run with spin–orbit coupling."]}, "run_times": {"this_property": ["Our DFT code, r²SCAN+rVV10 single point with Bader charges (11 atoms, 256 k-points, spin-polarised): 4.7 min on 4 vCPUs (Intel Xeon)."]}}